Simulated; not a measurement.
{"series": "Binding of L, with a charge of 0, to give Ga(III) with 1 × L, at a net charge of +3", "what_changes": "the ligand L", "about": "These values are gathered from the members' own records, and the series may have further members that aren't given here. A pair of members is compared in the methods that have both. The methods disagree on it if two put it in opposite orders, each by more than any stated margin, and it's otherwise too close to tell if one is within that margin. Signs are counted likewise. A percentage is null where the mean size is within the margin. Agreement between methods doesn't show that they're right.", "quantities": [{"quantity": "log₁₀ K of binding, with 12 outer waters", "methods_and_checks": ["Single points in def2-TZVPD and SMD water, with any CCSD(T) in a local approximation (DLPNO) and near its basis limit, on B3LYP-D4's structures and vibrations of the lowest forms that a learned potential proposed, at 25 °C. Any CCSD(T) has ωB97M-V's outer waters. All methods share their arrangements, which scatter by about 6 kJ/mol a solute, so small differences between members may be chance. Against 553 binding constants that were measured, or follow from measured constants, ωB97M-V's values with 12 outer waters were 2.5 powers of ten off on average (50% of their mean size), with a mean error of +1.8. The other methods' average misses were: PBE0-D3(BJ) 3.3, r²SCAN-D4 2.9, CCSD(T) 2.5 (on 131). Between like-charged cases that differ only in the ion or the ligand, the 2741 changes were off by 67% of their measured mean size, and 92% of the 1754 of a power of ten or more had the right sign. Within one oxidation state, the 2708 changes were off by 67% of their measured mean size, and 92% of the 1736 of a power of ten or more had the right sign. The check of ωB97M-V, whose marks were 2 powers of ten, 50% and 85%, was missed."], "members": [{"member": "1,2,3-triazole, as C₂H₃N₃", "note": "[Ga(H₂O)₆]³⁺ + C₂H₃N₃ ⇌ [Ga(C₂H₃N₃)(H₂O)₅]³⁺ + H₂O.", "ωB97M-V": -0.9, "PBE0-D3(BJ)": -1.0, "r²SCAN-D4": -1.9, "CCSD(T)": -0.5}, {"member": "1,2,4-triazole, as C₂H₃N₃", "note": "[Ga(H₂O)₆]³⁺ + C₂H₃N₃ ⇌ [Ga(C₂H₃N₃)(H₂O)₅]³⁺ + H₂O.", "ωB97M-V": 3.7, "PBE0-D3(BJ)": 3.7, "r²SCAN-D4": 3.4, "CCSD(T)": 4.2}, {"member": "1,3-diaminopropane, as C₃H₁₀N₂", "note": "[Ga(H₂O)₆]³⁺ + C₃H₁₀N₂ ⇌ [Ga(C₃H₁₀N₂)(H₂O)₄]³⁺ + 2 H₂O.", "ωB97M-V": 10.0, "PBE0-D3(BJ)": 10.8, "r²SCAN-D4": 9.4, "CCSD(T)": 11.6}, {"member": "2,2′-bipyridine, as C₁₀H₈N₂", "note": "[Ga(H₂O)₆]³⁺ + C₁₀H₈N₂ ⇌ [Ga(C₁₀H₈N₂)(H₂O)₄]³⁺ + 2 H₂O.", "ωB97M-V": 8.1, "PBE0-D3(BJ)": 10.5, "r²SCAN-D4": 8.0}, {"member": "3-amino-1,2,4-triazole, as C₂H₄N₄", "note": "[Ga(H₂O)₆]³⁺ + C₂H₄N₄ ⇌ [Ga(C₂H₄N₄)(H₂O)₅]³⁺ + H₂O.", "ωB97M-V": 4.7, "PBE0-D3(BJ)": 4.9, "r²SCAN-D4": 4.2, "CCSD(T)": 4.7}, {"member": "acetonitrile, as C₂H₃N", "note": "[Ga(H₂O)₆]³⁺ + C₂H₃N ⇌ [Ga(C₂H₃N)(H₂O)₅]³⁺ + H₂O. Its record lists a doubt.", "ωB97M-V": -2.4, "PBE0-D3(BJ)": -0.7, "r²SCAN-D4": -1.5, "CCSD(T)": -3.5}, {"member": "ammonia, as NH₃", "note": "[Ga(H₂O)₆]³⁺ + NH₃ ⇌ [Ga(NH₃)(H₂O)₅]³⁺ + H₂O.", "ωB97M-V": 4.5, "PBE0-D3(BJ)": 5.3, "r²SCAN-D4": 4.4, "CCSD(T)": 5.0}, {"member": "benzimidazole, as C₇H₆N₂", "note": "[Ga(H₂O)₆]³⁺ + C₇H₆N₂ ⇌ [Ga(C₇H₆N₂)(H₂O)₅]³⁺ + H₂O.", "ωB97M-V": 2.8, "PBE0-D3(BJ)": 2.7, "r²SCAN-D4": 2.3}, {"member": "benzotriazole, as C₆H₅N₃", "note": "[Ga(H₂O)₆]³⁺ + C₆H₅N₃ ⇌ [Ga(C₆H₅N₃)(H₂O)₅]³⁺ + H₂O.", "ωB97M-V": -1.7, "PBE0-D3(BJ)": -1.3, "r²SCAN-D4": -1.9}, {"member": "diethylenetriamine, as C₄H₁₃N₃", "note": "[Ga(H₂O)₆]³⁺ + C₄H₁₃N₃ ⇌ [Ga(C₄H₁₃N₃)(H₂O)₃]³⁺ + 3 H₂O.", "ωB97M-V": 16.0, "PBE0-D3(BJ)": 18.0, "r²SCAN-D4": 14.1, "CCSD(T)": 18.6}, {"member": "ethanolamine, as C₂H₇NO", "note": "[Ga(H₂O)₆]³⁺ + C₂H₇NO ⇌ [Ga(C₂H₇NO)(H₂O)₄]³⁺ + 2 H₂O.", "ωB97M-V": 7.5, "PBE0-D3(BJ)": 7.9, "r²SCAN-D4": 7.4, "CCSD(T)": 8.8}, {"member": "ethylene glycol, as C₂H₆O₂", "note": "[Ga(H₂O)₆]³⁺ + C₂H₆O₂ ⇌ [Ga(C₂H₆O₂)(H₂O)₄]³⁺ + 2 H₂O.", "ωB97M-V": -1.0, "PBE0-D3(BJ)": 0.3, "r²SCAN-D4": -0.2, "CCSD(T)": -0.2}, {"member": "ethylenediamine, as C₂H₈N₂", "note": "[Ga(H₂O)₆]³⁺ + C₂H₈N₂ ⇌ [Ga(C₂H₈N₂)(H₂O)₄]³⁺ + 2 H₂O. Its record lists a doubt.", "ωB97M-V": 13.1, "PBE0-D3(BJ)": 14.3, "r²SCAN-D4": 12.3, "CCSD(T)": 14.7}, {"member": "hydrazine, as N₂H₄", "note": "[Ga(H₂O)₆]³⁺ + N₂H₄ ⇌ [Ga(N₂H₅)(OH)(H₂O)₄]³⁺ + H₂O.", "ωB97M-V": 0.7, "PBE0-D3(BJ)": 1.6, "r²SCAN-D4": 0.9, "CCSD(T)": 1.7}, {"member": "hydroxylamine, as NH₂OH", "note": "[Ga(H₂O)₆]³⁺ + NH₂OH ⇌ [Ga(NH₂OH)(H₂O)₅]³⁺ + H₂O.", "ωB97M-V": 2.8, "PBE0-D3(BJ)": 3.7, "r²SCAN-D4": 3.0, "CCSD(T)": 3.2}, {"member": "imidazole, as C₃H₄N₂", "note": "[Ga(H₂O)₆]³⁺ + C₃H₄N₂ ⇌ [Ga(C₃H₄N₂)(H₂O)₅]³⁺ + H₂O.", "ωB97M-V": 4.7, "PBE0-D3(BJ)": 4.7, "r²SCAN-D4": 3.5, "CCSD(T)": 5.1}, {"member": "methylamine, as CH₅N", "note": "[Ga(H₂O)₆]³⁺ + CH₅N ⇌ [Ga(CH₅N)(H₂O)₅]³⁺ + H₂O.", "ωB97M-V": 6.8, "PBE0-D3(BJ)": 7.0, "r²SCAN-D4": 6.2, "CCSD(T)": 7.7}, {"member": "pyrazole, as C₃H₄N₂", "note": "[Ga(H₂O)₆]³⁺ + C₃H₄N₂ ⇌ [Ga(C₃H₄N₂)(H₂O)₅]³⁺ + H₂O.", "ωB97M-V": 2.5, "PBE0-D3(BJ)": 2.5, "r²SCAN-D4": 1.8, "CCSD(T)": 2.7}, {"member": "pyridine, as C₅H₅N", "note": "[Ga(H₂O)₆]³⁺ + C₅H₅N ⇌ [Ga(C₅H₅N)(H₂O)₅]³⁺ + H₂O.", "ωB97M-V": 4.0, "PBE0-D3(BJ)": 4.3, "r²SCAN-D4": 3.6, "CCSD(T)": 4.1}, {"member": "thiazole, as C₃H₃NS", "note": "[Ga(H₂O)₆]³⁺ + C₃H₃NS ⇌ [Ga(C₃H₃NS)(H₂O)₅]³⁺ + H₂O.", "ωB97M-V": 6.1, "PBE0-D3(BJ)": 6.5, "r²SCAN-D4": 5.6, "CCSD(T)": 6.0}, {"member": "thiourea, as CH₄N₂S", "note": "[Ga(H₂O)₆]³⁺ + CH₄N₂S ⇌ [Ga(CH₄N₂S)(H₂O)₅]³⁺ + H₂O. Its record lists a doubt.", "ωB97M-V": -2.4, "PBE0-D3(BJ)": -2.5, "r²SCAN-D4": -3.4, "CCSD(T)": -2.2}, {"member": "triethanolamine, as C₆H₁₅NO₃", "note": "[Ga(H₂O)₆]³⁺ + C₆H₁₅NO₃ ⇌ [Ga(C₆H₁₅NO₃)(H₂O)₅]³⁺ + H₂O.", "ωB97M-V": 6.1, "PBE0-D3(BJ)": 6.6, "r²SCAN-D4": 6.7}, {"member": "triethylenetetramine, as C₆H₁₈N₄", "note": "[Ga(H₂O)₆]³⁺ + C₆H₁₈N₄ ⇌ [Ga(C₆H₁₉N₄)(OH)(H₂O)₂]³⁺ + 3 H₂O.", "ωB97M-V": 22.2, "PBE0-D3(BJ)": 24.6, "r²SCAN-D4": 20.9}, {"member": "urea, as CH₄N₂O", "note": "[Ga(H₂O)₆]³⁺ + CH₄N₂O ⇌ [Ga(CH₄N₂O)(H₂O)₅]³⁺ + H₂O.", "ωB97M-V": -0.7, "PBE0-D3(BJ)": -0.1, "r²SCAN-D4": -0.4, "CCSD(T)": -0.8}], "agreement": {"margin": 0.5, "all methods": {"on_each_member's_sign": {"agree": 21, "disagree": 0, "too_close_to_tell": 3}, "on_each_pair's_order": {"agree": 252, "disagree": 2, "too_close_to_tell": 22}}, "PBE0-D3(BJ) against ωB97M-V": {"on_each_member's_sign": {"agree": 22, "disagree": 0, "too_close_to_tell": 2}, "on_each_pair's_order": {"agree": 255, "disagree": 1, "too_close_to_tell": 20}, "mean_difference": 0.713, "mean_absolute_difference_as_percent_of_the_mean_size": 13.1, "mean_absolute_difference_in_changes_between_members_as_percent_of_their_mean_size": 13.0}, "r²SCAN-D4 against ωB97M-V": {"on_each_member's_sign": {"agree": 22, "disagree": 0, "too_close_to_tell": 2}, "on_each_pair's_order": {"agree": 255, "disagree": 0, "too_close_to_tell": 21}, "mean_difference": -0.367, "mean_absolute_difference_as_percent_of_the_mean_size": 10.9, "mean_absolute_difference_in_changes_between_members_as_percent_of_their_mean_size": 11.8}, "CCSD(T) against ωB97M-V": {"on_each_member's_sign": {"agree": 17, "disagree": 0, "too_close_to_tell": 2}, "on_each_pair's_order": {"agree": 160, "disagree": 0, "too_close_to_tell": 11}, "mean_difference": 0.589, "mean_absolute_difference_as_percent_of_the_mean_size": 14.6, "mean_absolute_difference_in_changes_between_members_as_percent_of_their_mean_size": 15.6}}}, {"quantity": "log₁₀ K of binding, with no outer waters", "methods_and_checks": ["Single points in def2-TZVPD and SMD water, with any CCSD(T) in a local approximation (DLPNO) and near its basis limit, on B3LYP-D4's structures and vibrations of the lowest forms that a learned potential proposed, at 25 °C. Each species' form was chosen by ωB97M-V, allowing for outer waters, and so needn't be its lowest without them, or in another method. Against 553 binding constants that were measured, or follow from measured constants, ωB97M-V's values with no outer waters were 9.3 powers of ten off on average (185% of their mean size), with a mean error of +9.3. The other methods' average misses were: PBE0-D3(BJ) 10.0, r²SCAN-D4 10.1, LC-ωPBE-D3(BJ) 10.4, CCSD(T) 9.1 (on 188). Between like-charged cases that differ only in the ion or the ligand, the 2741 changes were off by 121% of their measured mean size, and 93% of the 1754 of a power of ten or more had the right sign. Within one oxidation state, the 2708 changes were off by 120% of their measured mean size, and 93% of the 1736 of a power of ten or more had the right sign. The check of ωB97M-V, whose marks were 2 powers of ten, 50% and 85%, was missed."], "members": [{"member": "1,2,3-triazole, as C₂H₃N₃", "note": "[Ga(H₂O)₆]³⁺ + C₂H₃N₃ ⇌ [Ga(C₂H₃N₃)(H₂O)₅]³⁺ + H₂O.", "ωB97M-V": 1.4, "PBE0-D3(BJ)": 2.1, "r²SCAN-D4": 1.4, "LC-ωPBE-D3(BJ)": 2.5, "CCSD(T)": 1.9}, {"member": "1,2,4-triazole, as C₂H₃N₃", "note": "[Ga(H₂O)₆]³⁺ + C₂H₃N₃ ⇌ [Ga(C₂H₃N₃)(H₂O)₅]³⁺ + H₂O.", "ωB97M-V": 2.3, "PBE0-D3(BJ)": 2.7, "r²SCAN-D4": 1.7, "LC-ωPBE-D3(BJ)": 3.5, "CCSD(T)": 2.8}, {"member": "1,3-diaminopropane, as C₃H₁₀N₂", "note": "[Ga(H₂O)₆]³⁺ + C₃H₁₀N₂ ⇌ [Ga(C₃H₁₀N₂)(H₂O)₄]³⁺ + 2 H₂O.", "ωB97M-V": 17.8, "PBE0-D3(BJ)": 19.3, "r²SCAN-D4": 17.6, "LC-ωPBE-D3(BJ)": 20.3, "CCSD(T)": 19.4}, {"member": "2,2′-bipyridine, as C₁₀H₈N₂", "note": "[Ga(H₂O)₆]³⁺ + C₁₀H₈N₂ ⇌ [Ga(C₁₀H₈N₂)(H₂O)₄]³⁺ + 2 H₂O.", "ωB97M-V": 13.7, "PBE0-D3(BJ)": 15.5, "r²SCAN-D4": 14.1, "LC-ωPBE-D3(BJ)": 16.4}, {"member": "3-amino-1,2,4-triazole, as C₂H₄N₄", "note": "[Ga(H₂O)₆]³⁺ + C₂H₄N₄ ⇌ [Ga(C₂H₄N₄)(H₂O)₅]³⁺ + H₂O.", "ωB97M-V": 3.5, "PBE0-D3(BJ)": 4.3, "r²SCAN-D4": 3.2, "LC-ωPBE-D3(BJ)": 4.9, "CCSD(T)": 3.5}, {"member": "acetonitrile, as C₂H₃N", "note": "[Ga(H₂O)₆]³⁺ + C₂H₃N ⇌ [Ga(C₂H₃N)(H₂O)₅]³⁺ + H₂O. Its record lists a doubt.", "ωB97M-V": -2.6, "PBE0-D3(BJ)": -1.8, "r²SCAN-D4": -2.3, "LC-ωPBE-D3(BJ)": -1.6, "CCSD(T)": -3.6}, {"member": "ammonia, as NH₃", "note": "[Ga(H₂O)₆]³⁺ + NH₃ ⇌ [Ga(NH₃)(H₂O)₅]³⁺ + H₂O.", "ωB97M-V": 7.6, "PBE0-D3(BJ)": 8.5, "r²SCAN-D4": 7.8, "LC-ωPBE-D3(BJ)": 8.6, "CCSD(T)": 8.1}, {"member": "benzimidazole, as C₇H₆N₂", "note": "[Ga(H₂O)₆]³⁺ + C₇H₆N₂ ⇌ [Ga(C₇H₆N₂)(H₂O)₅]³⁺ + H₂O.", "ωB97M-V": 5.3, "PBE0-D3(BJ)": 5.7, "r²SCAN-D4": 4.8, "LC-ωPBE-D3(BJ)": 6.6}, {"member": "benzotriazole, as C₆H₅N₃", "note": "[Ga(H₂O)₆]³⁺ + C₆H₅N₃ ⇌ [Ga(C₆H₅N₃)(H₂O)₅]³⁺ + H₂O.", "ωB97M-V": 0.9, "PBE0-D3(BJ)": 1.6, "r²SCAN-D4": 0.9, "LC-ωPBE-D3(BJ)": 2.1}, {"member": "diethylenetriamine, as C₄H₁₃N₃", "note": "[Ga(H₂O)₆]³⁺ + C₄H₁₃N₃ ⇌ [Ga(C₄H₁₃N₃)(H₂O)₃]³⁺ + 3 H₂O.", "ωB97M-V": 27.5, "PBE0-D3(BJ)": 29.6, "r²SCAN-D4": 26.9, "LC-ωPBE-D3(BJ)": 31.7, "CCSD(T)": 30.1}, {"member": "ethanolamine, as C₂H₇NO", "note": "[Ga(H₂O)₆]³⁺ + C₂H₇NO ⇌ [Ga(C₂H₇NO)(H₂O)₄]³⁺ + 2 H₂O.", "ωB97M-V": 9.8, "PBE0-D3(BJ)": 10.4, "r²SCAN-D4": 9.4, "LC-ωPBE-D3(BJ)": 11.4, "CCSD(T)": 11.1}, {"member": "ethylene glycol, as C₂H₆O₂", "note": "[Ga(H₂O)₆]³⁺ + C₂H₆O₂ ⇌ [Ga(C₂H₆O₂)(H₂O)₄]³⁺ + 2 H₂O.", "ωB97M-V": -0.3, "PBE0-D3(BJ)": -0.7, "r²SCAN-D4": -1.0, "LC-ωPBE-D3(BJ)": 0.3, "CCSD(T)": 0.5}, {"member": "ethylenediamine, as C₂H₈N₂", "note": "[Ga(H₂O)₆]³⁺ + C₂H₈N₂ ⇌ [Ga(C₂H₈N₂)(H₂O)₄]³⁺ + 2 H₂O. Its record lists a doubt.", "ωB97M-V": 17.9, "PBE0-D3(BJ)": 19.4, "r²SCAN-D4": 17.8, "LC-ωPBE-D3(BJ)": 20.5, "CCSD(T)": 19.5}, {"member": "hydrazine, as N₂H₄", "note": "[Ga(H₂O)₆]³⁺ + N₂H₄ ⇌ [Ga(N₂H₅)(OH)(H₂O)₄]³⁺ + H₂O.", "ωB97M-V": 7.0, "PBE0-D3(BJ)": 8.4, "r²SCAN-D4": 8.3, "LC-ωPBE-D3(BJ)": 8.2, "CCSD(T)": 8.0}, {"member": "hydroxylamine, as NH₂OH", "note": "[Ga(H₂O)₆]³⁺ + NH₂OH ⇌ [Ga(NH₂OH)(H₂O)₅]³⁺ + H₂O.", "ωB97M-V": 5.6, "PBE0-D3(BJ)": 6.3, "r²SCAN-D4": 6.4, "LC-ωPBE-D3(BJ)": 6.3, "CCSD(T)": 5.9}, {"member": "imidazole, as C₃H₄N₂", "note": "[Ga(H₂O)₆]³⁺ + C₃H₄N₂ ⇌ [Ga(C₃H₄N₂)(H₂O)₅]³⁺ + H₂O.", "ωB97M-V": 6.3, "PBE0-D3(BJ)": 6.8, "r²SCAN-D4": 5.9, "LC-ωPBE-D3(BJ)": 7.5, "CCSD(T)": 6.8}, {"member": "methylamine, as CH₅N", "note": "[Ga(H₂O)₆]³⁺ + CH₅N ⇌ [Ga(CH₅N)(H₂O)₅]³⁺ + H₂O.", "ωB97M-V": 6.7, "PBE0-D3(BJ)": 7.4, "r²SCAN-D4": 6.7, "LC-ωPBE-D3(BJ)": 7.7, "CCSD(T)": 7.6}, {"member": "pyrazole, as C₃H₄N₂", "note": "[Ga(H₂O)₆]³⁺ + C₃H₄N₂ ⇌ [Ga(C₃H₄N₂)(H₂O)₅]³⁺ + H₂O.", "ωB97M-V": 3.4, "PBE0-D3(BJ)": 4.0, "r²SCAN-D4": 3.1, "LC-ωPBE-D3(BJ)": 4.5, "CCSD(T)": 3.5}, {"member": "pyridine, as C₅H₅N", "note": "[Ga(H₂O)₆]³⁺ + C₅H₅N ⇌ [Ga(C₅H₅N)(H₂O)₅]³⁺ + H₂O.", "ωB97M-V": 3.6, "PBE0-D3(BJ)": 4.2, "r²SCAN-D4": 3.6, "LC-ωPBE-D3(BJ)": 4.8, "CCSD(T)": 3.8}, {"member": "thiazole, as C₃H₃NS", "note": "[Ga(H₂O)₆]³⁺ + C₃H₃NS ⇌ [Ga(C₃H₃NS)(H₂O)₅]³⁺ + H₂O.", "ωB97M-V": 2.2, "PBE0-D3(BJ)": 2.5, "r²SCAN-D4": 1.5, "LC-ωPBE-D3(BJ)": 3.6, "CCSD(T)": 2.2}, {"member": "thiourea, as CH₄N₂S", "note": "[Ga(H₂O)₆]³⁺ + CH₄N₂S ⇌ [Ga(CH₄N₂S)(H₂O)₅]³⁺ + H₂O. Its record lists a doubt.", "ωB97M-V": -1.0, "PBE0-D3(BJ)": 0.2, "r²SCAN-D4": -1.0, "LC-ωPBE-D3(BJ)": 0.4, "CCSD(T)": -0.8}, {"member": "triethanolamine, as C₆H₁₅NO₃", "note": "[Ga(H₂O)₆]³⁺ + C₆H₁₅NO₃ ⇌ [Ga(C₆H₁₅NO₃)(H₂O)₅]³⁺ + H₂O.", "ωB97M-V": 12.7, "PBE0-D3(BJ)": 13.7, "r²SCAN-D4": 13.7, "LC-ωPBE-D3(BJ)": 13.7}, {"member": "triethylenetetramine, as C₆H₁₈N₄", "note": "[Ga(H₂O)₆]³⁺ + C₆H₁₈N₄ ⇌ [Ga(C₆H₁₉N₄)(OH)(H₂O)₂]³⁺ + 3 H₂O.", "ωB97M-V": 35.4, "PBE0-D3(BJ)": 38.3, "r²SCAN-D4": 35.5, "LC-ωPBE-D3(BJ)": 40.3}, {"member": "urea, as CH₄N₂O", "note": "[Ga(H₂O)₆]³⁺ + CH₄N₂O ⇌ [Ga(CH₄N₂O)(H₂O)₅]³⁺ + H₂O.", "ωB97M-V": 2.9, "PBE0-D3(BJ)": 3.0, "r²SCAN-D4": 2.8, "LC-ωPBE-D3(BJ)": 3.0, "CCSD(T)": 2.8}], "agreement": {"margin": 0.5, "all methods": {"on_each_member's_sign": {"agree": 22, "disagree": 0, "too_close_to_tell": 2}, "on_each_pair's_order": {"agree": 254, "disagree": 2, "too_close_to_tell": 20}}, "PBE0-D3(BJ) against ωB97M-V": {"on_each_member's_sign": {"agree": 22, "disagree": 0, "too_close_to_tell": 2}, "on_each_pair's_order": {"agree": 260, "disagree": 1, "too_close_to_tell": 15}, "mean_difference": 0.908, "mean_absolute_difference_as_percent_of_the_mean_size": 11.4, "mean_absolute_difference_in_changes_between_members_as_percent_of_their_mean_size": 7.9}, "r²SCAN-D4 against ωB97M-V": {"on_each_member's_sign": {"agree": 23, "disagree": 0, "too_close_to_tell": 1}, "on_each_pair's_order": {"agree": 258, "disagree": 0, "too_close_to_tell": 18}, "mean_difference": -0.0333, "mean_absolute_difference_as_percent_of_the_mean_size": 4.6, "mean_absolute_difference_in_changes_between_members_as_percent_of_their_mean_size": 6.0}, "LC-ωPBE-D3(BJ) against ωB97M-V": {"on_each_member's_sign": {"agree": 22, "disagree": 0, "too_close_to_tell": 2}, "on_each_pair's_order": {"agree": 261, "disagree": 1, "too_close_to_tell": 14}, "mean_difference": 1.57, "mean_absolute_difference_as_percent_of_the_mean_size": 19.0, "mean_absolute_difference_in_changes_between_members_as_percent_of_their_mean_size": 11.2}, "CCSD(T) against ωB97M-V": {"on_each_member's_sign": {"agree": 18, "disagree": 0, "too_close_to_tell": 1}, "on_each_pair's_order": {"agree": 159, "disagree": 0, "too_close_to_tell": 12}, "mean_difference": 0.605, "mean_absolute_difference_as_percent_of_the_mean_size": 10.6, "mean_absolute_difference_in_changes_between_members_as_percent_of_their_mean_size": 11.2}}}, {"quantity": "the product's shortest bond from the centre to that ligand, in Å", "methods_and_checks": ["B3LYP-D4 in C-PCM water, with no outer waters. Each species' form was chosen by ωB97M-V, allowing for outer waters, and so needn't be its lowest without them, or in another method."], "members": [{"member": "1,2,3-triazole, as C₂H₃N₃", "note": "In [Ga(C₂H₃N₃)(H₂O)₅]³⁺.", "B3LYP-D4": 2.016}, {"member": "1,2,4-triazole, as C₂H₃N₃", "note": "In [Ga(C₂H₃N₃)(H₂O)₅]³⁺.", "B3LYP-D4": 1.998}, {"member": "1,3-diaminopropane, as C₃H₁₀N₂", "note": "In [Ga(C₃H₁₀N₂)(H₂O)₄]³⁺.", "B3LYP-D4": 2.026}, {"member": "2,2′-bipyridine, as C₁₀H₈N₂", "note": "In [Ga(C₁₀H₈N₂)(H₂O)₄]³⁺.", "B3LYP-D4": 2.019}, {"member": "3-amino-1,2,4-triazole, as C₂H₄N₄", "note": "In [Ga(C₂H₄N₄)(H₂O)₅]³⁺.", "B3LYP-D4": 1.987}, {"member": "acetonitrile, as C₂H₃N", "note": "In [Ga(C₂H₃N)(H₂O)₅]³⁺.", "B3LYP-D4": 1.999}, {"member": "ammonia, as NH₃", "note": "In [Ga(NH₃)(H₂O)₅]³⁺.", "B3LYP-D4": 2.003}, {"member": "benzimidazole, as C₇H₆N₂", "note": "In [Ga(C₇H₆N₂)(H₂O)₅]³⁺.", "B3LYP-D4": 1.979}, {"member": "benzotriazole, as C₆H₅N₃", "note": "In [Ga(C₆H₅N₃)(H₂O)₅]³⁺.", "B3LYP-D4": 2.011}, {"member": "diethylenetriamine, as C₄H₁₃N₃", "note": "In [Ga(C₄H₁₃N₃)(H₂O)₃]³⁺.", "B3LYP-D4": 2.045}, {"member": "ethanolamine, as C₂H₇NO", "note": "In [Ga(C₂H₇NO)(H₂O)₄]³⁺.", "B3LYP-D4": 2.022}, {"member": "ethylene glycol, as C₂H₆O₂", "note": "In [Ga(C₂H₆O₂)(H₂O)₄]³⁺.", "B3LYP-D4": 2.008}, {"member": "ethylenediamine, as C₂H₈N₂", "note": "In [Ga(C₂H₈N₂)(H₂O)₄]³⁺.", "B3LYP-D4": 2.037}, {"member": "hydrazine, as N₂H₄", "note": "In [Ga(N₂H₅)(OH)(H₂O)₄]³⁺.", "B3LYP-D4": 2.159}, {"member": "hydroxylamine, as NH₂OH", "note": "In [Ga(NH₂OH)(H₂O)₅]³⁺.", "B3LYP-D4": 1.917}, {"member": "imidazole, as C₃H₄N₂", "note": "In [Ga(C₃H₄N₂)(H₂O)₅]³⁺.", "B3LYP-D4": 1.976}, {"member": "methylamine, as CH₅N", "note": "In [Ga(CH₅N)(H₂O)₅]³⁺.", "B3LYP-D4": 2.013}, {"member": "pyrazole, as C₃H₄N₂", "note": "In [Ga(C₃H₄N₂)(H₂O)₅]³⁺.", "B3LYP-D4": 1.99}, {"member": "pyridine, as C₅H₅N", "note": "In [Ga(C₅H₅N)(H₂O)₅]³⁺.", "B3LYP-D4": 2.017}, {"member": "thiazole, as C₃H₃NS", "note": "In [Ga(C₃H₃NS)(H₂O)₅]³⁺.", "B3LYP-D4": 2.01}, {"member": "thiourea, as CH₄N₂S", "note": "In [Ga(CH₄N₂S)(H₂O)₅]³⁺.", "B3LYP-D4": 2.347}, {"member": "triethanolamine, as C₆H₁₅NO₃", "note": "In [Ga(C₆H₁₅NO₃)(H₂O)₅]³⁺.", "B3LYP-D4": 1.85}, {"member": "triethylenetetramine, as C₆H₁₈N₄", "note": "In [Ga(C₆H₁₉N₄)(OH)(H₂O)₂]³⁺.", "B3LYP-D4": 2.09}, {"member": "urea, as CH₄N₂O", "note": "In [Ga(CH₄N₂O)(H₂O)₅]³⁺.", "B3LYP-D4": 1.92}]}]}